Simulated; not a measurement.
{"series": "Ru in place of Al at the grain boundaries of CuAl2 (θ phase)", "what_changes": "the boundary", "about": "These values are gathered from the members' own records, and the series may have further members that aren't given here. A pair of members is compared in the methods that have both. The methods disagree on it if two put it in opposite orders, each by more than any stated margin, and it's otherwise too close to tell if one is within that margin. Signs are counted likewise. A percentage is null where the mean size is within the margin. Agreement between methods doesn't show that they're right.", "quantities": [{"quantity": "segregation energy, in eV: the guest's lowest form at the boundary less its lowest in the bulk, so negative where it's bound", "methods_and_checks": ["r²SCAN relaxations, from a learned potential's search, with the other methods as single points on those structures, scaled to their own lattices. They're at 0 K, with one guest in a small periodic cell. A guest is kept to its named sort of site, in the bulk too, though it may prefer another. In our tests on 6 cases in conducting compounds, twice the area moved the lowest segregation energy by 0.03 eV on average (3% of the mean size, and at most 0.05 eV), and the change in the work of separation by 0.02 eV on average (2% of the mean size, and at most 0.03 eV). Harder searches on other potentials found a form over 0.05 eV lower, in the bulk or at the boundary, in 1 of 20 random cases, and on the faces in 1 of 20. The wider cells were of NiAl, RuAl and TiN, the searches were in those, ZrN and TaN, and neither had a silicide or an antisite. Too few measurements could be compared to pass or fail our segregation energies in conducting compounds. Against the only one, a loosely measured free energy in NiAl, r²SCAN bound the guest too strongly, by 438% of the measured size."], "members": [{"member": "(101)[010] symmetric tilt boundary", "r²SCAN": -0.53, "PBEsol": -0.56, "RPBE": -0.68}, {"member": "(112)[1-10] symmetric tilt boundary", "note": "A form at the boundary that relaxed about 0.4 eV lower isn't counted, since in it the guest and another defect lie apart.", "r²SCAN": -1.05, "PBEsol": -1.12, "RPBE": -1.09}, {"member": "Σ5 (310)[001] symmetric tilt boundary", "r²SCAN": -0.72, "PBEsol": -0.71, "RPBE": -0.73}, {"member": "(211) twin boundary", "r²SCAN": -1.12, "PBEsol": -1.03, "RPBE": -1.05}], "agreement": {"margin": 0.05, "all methods": {"on_each_member's_sign": {"agree": 4, "disagree": 0}, "on_each_pair's_order": {"agree": 4, "disagree": 1, "too_close_to_tell": 1}}, "PBEsol against r²SCAN": {"on_each_member's_sign": {"agree": 4, "disagree": 0}, "on_each_pair's_order": {"agree": 5, "disagree": 1}, "mean_difference": 0.0, "mean_absolute_difference_as_percent_of_the_mean_size": 5.8, "mean_absolute_difference_in_changes_between_members_as_percent_of_their_mean_size": 24.8}, "RPBE against r²SCAN": {"on_each_member's_sign": {"agree": 4, "disagree": 0}, "on_each_pair's_order": {"agree": 4, "disagree": 0, "too_close_to_tell": 2}, "mean_difference": -0.0325, "mean_absolute_difference_as_percent_of_the_mean_size": 7.9, "mean_absolute_difference_in_changes_between_members_as_percent_of_their_mean_size": 32.9}}}, {"quantity": "change in the ideal work of separation, in eV for each guest, when the boundary is parted into two free faces, with the guest in its lowest form on or just under either face", "methods_and_checks": ["r²SCAN relaxations, from a learned potential's search, with the other methods as single points on those structures, scaled to their own lattices. They're at 0 K, with one guest in a small periodic cell. A guest is kept to its named sort of site, in the bulk too, though it may prefer another. In our tests on 6 cases in conducting compounds, twice the area moved the lowest segregation energy by 0.03 eV on average (3% of the mean size, and at most 0.05 eV), and the change in the work of separation by 0.02 eV on average (2% of the mean size, and at most 0.03 eV). Harder searches on other potentials found a form over 0.05 eV lower, in the bulk or at the boundary, in 1 of 20 random cases, and on the faces in 1 of 20. The wider cells were of NiAl, RuAl and TiN, the searches were in those, ZrN and TaN, and neither had a silicide or an antisite. Too few measurements could be compared to pass or fail our changes to cohesion in conducting compounds. r²SCAN had the right sign for 0 of 2 guests that mechanical tests find to strengthen NiAl's boundaries, or for 2 of 2 with the guest left where the cut finds it. No other compound was checked."], "members": [{"member": "(101)[010] symmetric tilt boundary", "r²SCAN": 0.47, "PBEsol": 0.46, "RPBE": 0.52}, {"member": "(112)[1-10] symmetric tilt boundary", "note": "A form at the boundary that relaxed about 0.4 eV lower isn't counted, since in it the guest and another defect lie apart. Relaxed again without the guest, the host of the lowest form on the faces ends in another form, 0.67 eV below the clean parted cell in r²SCAN. The guest's energies there count from that host. If it takes that form only once the guest has gone, they're too high by as much. Relaxed again without the guest, the host of the form that the cut leaves ends in another form, 0.11 eV below the clean parted cell in r²SCAN. The guest's energies there count from that host. If it takes that form only once the guest has gone, they're too high by as much. So its faces are metastable, and the value of a guest that disturbs them is unsure by up to about 0.7 eV.", "r²SCAN": 0.13, "PBEsol": 0.12, "RPBE": 0.08}, {"member": "Σ5 (310)[001] symmetric tilt boundary", "r²SCAN": 0.3, "PBEsol": 0.27, "RPBE": 0.22}, {"member": "(211) twin boundary", "r²SCAN": 0.41, "PBEsol": 0.41, "RPBE": 0.25}], "agreement": {"margin": 0.05, "all methods": {"on_each_member's_sign": {"agree": 4, "disagree": 0}, "on_each_pair's_order": {"agree": 4, "disagree": 0, "too_close_to_tell": 2}}, "PBEsol against r²SCAN": {"on_each_member's_sign": {"agree": 4, "disagree": 0}, "on_each_pair's_order": {"agree": 5, "disagree": 0, "too_close_to_tell": 1}, "mean_difference": -0.0125, "mean_absolute_difference_as_percent_of_the_mean_size": 3.8, "mean_absolute_difference_in_changes_between_members_as_percent_of_their_mean_size": 8.0}, "RPBE against r²SCAN": {"on_each_member's_sign": {"agree": 4, "disagree": 0}, "on_each_pair's_order": {"agree": 5, "disagree": 0, "too_close_to_tell": 1}, "mean_difference": -0.06, "mean_absolute_difference_as_percent_of_the_mean_size": 26.0, "mean_absolute_difference_in_changes_between_members_as_percent_of_their_mean_size": 58.4}}}]}